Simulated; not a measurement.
{"formula": "Ba8Rh2Pd", "space_group": "C2/m", "property": "electric field gradients and quadrupole couplings", "method": {"name": "r²SCAN", "program": "our DFT code", "known_error": "In our tests on 74 crystals, 83 quadrupole couplings of various elements lay typically 10% from the measured ones, and within 25% four times in five, though small ones can be far off."}, "notes": ["The gradients are for atoms at rest. Vzz is the tensor's principal value of largest size. A coupling is the size of eQVzz/h, for the isotope's tabulated quadrupole moment Q (Stone, IAEA, INDC(NDS)-0833, 2021). A site's number counts its element's sites in the structure's order.", "The gradient at Pd is what is left of large parts that cancel. In our repeats of gradients over 0.3 × 10²¹ V/m² that passed our other checks, our DFT code's and VASP's sizes differed by over a quarter at 3 of 36 sites of Pd and 12 of 55 of Pt."], "caution": "Some of these results are doubtful; see the notes after them.", "structure": {"cell": {"a": 15.312, "b": 9.125, "c": 7.699, "beta": 106.89}, "sites": [["Ba", "4i", 0.1307, 0, 0.7499], ["Ba", "4i", 0.3754, 0, 0.2663], ["Ba", "8j", 0.1337, 0.2377, 0.266], ["Rh", "4i", 0.268, 0, 0.495], ["Pd", "2a", 0, 0, 0]], "relaxed_in": "r²SCAN", "starting_structure": "a calculated one from the Alexandria database"}, "values": {"sites": {"Ba1": {"Vzz_1e21_V_per_m2": -9.93, "asymmetry": 0.13, "Vzz_axis": "along its bonds to Pd and Rh", "isotope": "137Ba", "quadrupole_coupling_size_MHz": 56.7, "highest_NQR_line_MHz": 28.4}, "Ba2": {"Vzz_1e21_V_per_m2": 4.79, "asymmetry": 0.18, "Vzz_axis": "towards a neighbouring Rh", "isotope": "137Ba", "quadrupole_coupling_size_MHz": 27.3, "highest_NQR_line_MHz": 13.7}, "Ba3": {"Vzz_1e21_V_per_m2": -6.11, "asymmetry": 0.66, "Vzz_axis": "along its bonds to Pd and Rh", "isotope": "137Ba", "quadrupole_coupling_size_MHz": 34.8, "highest_NQR_line_MHz": 18.6}, "Rh": {"Vzz_1e21_V_per_m2": 4.32, "asymmetry": 0.39}, "Pd": {"Vzz_1e21_V_per_m2": 2.57, "asymmetry": 0.98, "isotope": "105Pd", "quadrupole_coupling_size_MHz": 41.0, "highest_NQR_line_MHz": 10.9}}}, "ground_state": {"method": "r²SCAN", "program": "our DFT code", "energy_above_hull_meV_per_atom": 43, "magnetic_order": "none"}, "notes_on_the_results": {"notes": ["At Rh and Pd, a coarser mesh of k-points may change the gradient by up to a quarter, or by 0.04 × 10²¹ V/m² where it is small.", "Where the asymmetry is near 1, Vzz's sign and axis say little."]}, "run_times": {"this_property": ["Our DFT code, r²SCAN single point with electric field gradients, 2 runs (11 atoms): 19 s (168 k-points) and 28 s (432 k-points) on 16 vCPUs (AMD EPYC)."]}}